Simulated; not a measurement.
{"series": "The residual resistivity of amorphous W–Si", "what_changes": "the share of Si", "about": "These values are gathered from the members' own records, and the series may have further members that aren't given here. A pair of members is compared in the methods that have both. The methods disagree on it if two put it in opposite orders, each by more than any stated margin, and it's otherwise too close to tell if one is within that margin. Signs are counted likewise. A percentage is null where the mean size is within the margin. Agreement between methods doesn't show that they're right.", "quantities": [{"quantity": "the residual resistivity, in µΩ·cm", "methods_and_checks": ["The Kubo–Greenwood formula on plane-wave DFT in VASP, with our own extrapolation from an added scattering rate η to none, in three glasses of about 140 atoms that a learned potential quenched, with their atoms at rest after relaxations by a learned potential and then PBEsol. The cells' scatter leaves a value unsure by several per cent or more, in all the methods alike, so close members' order is unsure. We haven't tested the size of the glass's cell, or the speed of its quench. This method missed its lab check on glasses. r²SCAN (or PBEsol, for one with moments) was off by a factor of 1.5 on average, where our limit for passing is 1.35, against the measured resistivities of 14 amorphous alloys of transition metals with Si, Al or N. It was too low for 12 of them, and sevenfold too low for the richest in Si. It also put two of Ti with Si in the wrong order, among three pairs that differ only in composition. All were of two elements, only one had N, and none had Cu, Ru, Rh, Ir, B, C, O or two transition metals."], "members": [{"member": "37.5 at.% Si", "r²SCAN": 172.0, "PBEsol": 165.0, "LDA": 164.0}, {"member": "66.7 at.% Si", "note": "Above about 300 µΩ·cm, localisation and the functionals' too small gaps matter, so the true value may be far higher. In our lab check, glasses with 65% of Si or more came out too low, by up to sevenfold. A relaxation stopped early, with forces of up to 0.20 eV/Å and pressures of up to 0.1 GPa.", "r²SCAN": 315.0, "PBEsol": 289.0, "LDA": 287.0}], "agreement": {"margin": 10.0, "all methods": {"on_each_member's_sign": {"agree": 2, "disagree": 0}, "on_each_pair's_order": {"agree": 1, "disagree": 0}}, "PBEsol against r²SCAN": {"on_each_member's_sign": {"agree": 2, "disagree": 0}, "on_each_pair's_order": {"agree": 1, "disagree": 0}, "mean_difference": -16.5, "mean_absolute_difference_as_percent_of_the_mean_size": 6.8, "mean_absolute_difference_in_changes_between_members_as_percent_of_their_mean_size": 13.3}, "LDA against r²SCAN": {"on_each_member's_sign": {"agree": 2, "disagree": 0}, "on_each_pair's_order": {"agree": 1, "disagree": 0}, "mean_difference": -18.0, "mean_absolute_difference_as_percent_of_the_mean_size": 7.4, "mean_absolute_difference_in_changes_between_members_as_percent_of_their_mean_size": 14.0}}}]}